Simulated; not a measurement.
{"formula": "K3Y(BO3)2", "space_group": "Pnnm", "property": "phonon spectrum", "method": {"name": "harmonic phonons by finite displacements in r²SCAN", "program": "The DFT code for the forces and phonopy 4.13 for the interpolation, with our own scripts for the force constants and sums", "known_error": "In our tests of r²SCAN on insulators without moments, the highest optical frequency at Γ, without any longitudinal shift, was typically 1.3% from the measured one (91 crystals) and the entropy at 298 K 1.2% (62), with nine in ten within about 6 and 4%, but one soft polar mode was 30% too low."}, "notes": ["The force constants are from frozen waves at 8 distinct wavevectors, on a superlattice that is at least 11 Å across.", "The LO–TO splitting is from Born charges and ε∞ found by perturbation theory with r²SCAN.", "The sums over the modes are given whether or not the crystal survives to each temperature, and leave out anharmonicity and thermal expansion.", "An instability between the calculated wavevectors could be missed, as could a weak one to a uniform strain.", "The Debye temperature is that of a Debye spectrum with the same mean frequency, and can lie far from the usual one, which rests on the sound waves.", "The dispersion's lines are in the reciprocal axes of the conventional cell, and run from Γ up to the wave that doubles the primitive cell. A point with * is interpolated, which is least sure for the lowest branches, and can make a real mode imaginary. At ζ = 0 the longitudinal modes have their shift for that direction.", "Wavevectors q are in the reciprocal axes of the conventional cell.", "The remaining notes are on the crystal's structure and ground state.", "The gap in r²SCAN is typically 20 to 30% too narrow, by our tests."], "values": {"has_imaginary_modes": false, "highest_frequency_cm-1": 1342, "optical_frequencies_at_gamma_cm-1": [32, 67, 69, 71, 76, 93, 98, 101, 108, 113, 125, 129, 146, 150, 151, 152, 156, 170, 179, 181, 183, 184, 186, 188, 192, 192, 202, 202, 203, 214, 226, 228, 233, 239, 245, 249, 258, 261, 262, 267, 267, 281, 284, 298, 346, 587, 590, 591, 593, 597, 598, 601, 613, 756, 758, 761, 766, 953, 955, 956, 974, 1198, 1203, 1203, 1204, 1205, 1208, 1215, 1339], "frequencies_at_zone_boundary_cm-1": {"q = (0, 1/2, 0)": [25, 25, 59, 59, 72, 72, 73, 73, 108, 108, 112, 112, 120, 120, 123, 123, 140, 140, 169, 169, 170, 170, 177, 177, 185, 185, 187, 187, 193, 193, 211, 211, 213, 213, 225, 225, 251, 251, 255, 255, 265, 265, 265, 265, 286, 286, 369, 369, 590, 590, 595, 595, 597, 597, 603, 603, 756, 756, 764, 764, 954, 954, 966, 966, 1200, 1200, 1205, 1205, 1209, 1209, 1336, 1336], "q = (0, 1/2, 1/2)": [31, 31, 50, 50, 67, 67, 99, 99, 117, 117, 131, 131, 132, 132, 144, 144, 148, 148, 151, 151, 176, 176, 186, 186, 188, 188, 194, 194, 201, 201, 215, 215, 233, 233, 235, 235, 238, 238, 254, 254, 259, 259, 276, 276, 294, 294, 325, 325, 589, 589, 593, 593, 605, 605, 615, 615, 758, 758, 761, 761, 955, 955, 957, 957, 1196, 1196, 1208, 1208, 1215, 1215, 1340, 1340], "q = (1/2, 0, 0)": [31, 31, 42, 42, 58, 58, 78, 78, 103, 103, 119, 119, 132, 132, 144, 144, 160, 160, 160, 160, 172, 172, 178, 178, 184, 184, 189, 189, 192, 192, 202, 202, 208, 208, 238, 238, 247, 247, 250, 250, 262, 262, 268, 268, 293, 293, 360, 360, 591, 591, 592, 592, 595, 595, 607, 607, 760, 760, 768, 768, 954, 954, 963, 963, 1201, 1201, 1204, 1204, 1206, 1206, 1285, 1285], "q = (0, 0, 1/2)": [38, 38, 50, 50, 57, 57, 104, 104, 120, 120, 124, 124, 132, 132, 150, 150, 155, 155, 163, 163, 166, 166, 175, 175, 191, 191, 199, 199, 208, 208, 212, 212, 220, 220, 235, 235, 243, 243, 260, 260, 273, 273, 275, 275, 278, 278, 323, 323, 588, 588, 600, 600, 603, 603, 612, 612, 758, 758, 761, 761, 954, 954, 957, 957, 1204, 1204, 1204, 1204, 1213, 1213, 1339, 1339], "q = (1/2, 1/2, 0)": [54, 54, 55, 55, 68, 68, 82, 82, 95, 95, 104, 104, 139, 139, 144, 144, 146, 146, 168, 168, 175, 175, 177, 177, 181, 181, 187, 187, 193, 193, 203, 203, 204, 204, 226, 226, 244, 244, 258, 258, 260, 260, 270, 270, 316, 316, 337, 337, 592, 592, 593, 593, 594, 594, 606, 606, 760, 760, 765, 765, 956, 956, 964, 964, 1202, 1202, 1203, 1203, 1217, 1217, 1285, 1285], "q = (1/2, 0, 1/2)": [54, 54, 58, 58, 82, 82, 110, 110, 121, 121, 121, 121, 146, 146, 148, 148, 157, 157, 159, 159, 171, 171, 181, 181, 181, 181, 188, 188, 200, 200, 203, 203, 236, 236, 236, 236, 246, 246, 266, 266, 268, 268, 276, 276, 285, 285, 311, 311, 593, 593, 595, 595, 601, 601, 612, 612, 759, 759, 762, 762, 952, 952, 957, 957, 1197, 1197, 1213, 1213, 1226, 1226, 1306, 1306], "q = (1/2, 1/2, 1/2)": [59, 59, 59, 59, 79, 79, 110, 110, 118, 118, 138, 138, 140, 140, 141, 141, 149, 149, 158, 158, 164, 164, 178, 178, 189, 189, 193, 193, 204, 204, 208, 208, 234, 234, 243, 243, 245, 245, 250, 250, 265, 265, 271, 271, 288, 288, 320, 320, 587, 587, 595, 595, 600, 600, 619, 619, 759, 759, 763, 763, 954, 954, 955, 955, 1199, 1199, 1204, 1204, 1228, 1228, 1311, 1311]}, "dispersion_cm-1": {"(ζ, 0, 0)": {"ζ = 0": [0, 0, 0, 32, 67, 69, 76, 88, 93, 98, 103, 108, 113, 125, 129, 146, 150, 151, 152, 158, 170, 179, 183, 184, 186, 187, 188, 192, 192, 202, 203, 213, 214, 226, 233, 239, 245, 249, 258, 261, 262, 266, 267, 267, 281, 284, 346, 372, 587, 590, 591, 593, 597, 598, 601, 613, 758, 761, 766, 769, 953, 955, 956, 974, 1198, 1203, 1203, 1205, 1205, 1208, 1246, 1339], "ζ = 1/4*": [6, 16, 43, 52, 64, 73, 74, 77, 92, 98, 106, 108, 124, 127, 135, 150, 151, 157, 157, 158, 174, 174, 178, 181, 186, 187, 189, 196, 198, 200, 202, 203, 209, 217, 237, 238, 239, 244, 257, 259, 260, 263, 268, 268, 289, 289, 349, 369, 589, 590, 592, 592, 596, 596, 603, 611, 758, 760, 767, 769, 954, 955, 957, 971, 1199, 1203, 1204, 1204, 1205, 1207, 1256, 1321], "ζ = 1/2": [31, 31, 42, 42, 58, 58, 78, 78, 103, 103, 119, 119, 132, 132, 144, 144, 160, 160, 160, 160, 172, 172, 178, 178, 184, 184, 189, 189, 192, 192, 202, 202, 208, 208, 238, 238, 247, 247, 250, 250, 262, 262, 268, 268, 293, 293, 360, 360, 591, 591, 592, 592, 595, 595, 607, 607, 760, 760, 768, 768, 954, 954, 963, 963, 1201, 1201, 1204, 1204, 1206, 1206, 1285, 1285]}, "(0, ζ, 0)": {"ζ = 0": [0, 0, 0, 32, 67, 69, 71, 76, 93, 98, 101, 108, 113, 128, 129, 146, 150, 151, 152, 156, 170, 179, 181, 183, 184, 186, 190, 192, 193, 202, 202, 206, 214, 226, 228, 233, 239, 245, 249, 258, 261, 262, 267, 280, 284, 298, 346, 385, 587, 590, 591, 593, 597, 598, 601, 613, 756, 758, 761, 766, 953, 955, 956, 974, 1198, 1203, 1203, 1205, 1205, 1215, 1334, 1339], "ζ = 1/4*": [10, 34, 39, 57, 67, 69, 73, 76, 90, 105, 105, 110, 113, 120, 126, 131, 139, 159, 162, 165, 172, 175, 177, 182, 184, 184, 188, 191, 192, 198, 205, 208, 216, 217, 225, 235, 237, 246, 255, 257, 263, 264, 267, 273, 284, 293, 354, 381, 590, 590, 591, 593, 596, 599, 600, 610, 756, 757, 762, 765, 953, 954, 959, 972, 1198, 1202, 1205, 1205, 1205, 1213, 1335, 1338], "ζ = 1/2": [25, 25, 59, 59, 72, 72, 73, 73, 108, 108, 112, 112, 120, 120, 123, 123, 140, 140, 169, 169, 170, 170, 177, 177, 185, 185, 187, 187, 193, 193, 211, 211, 213, 213, 225, 225, 251, 251, 255, 255, 265, 265, 265, 265, 286, 286, 369, 369, 590, 590, 595, 595, 597, 597, 603, 603, 756, 756, 764, 764, 954, 954, 966, 966, 1200, 1200, 1205, 1205, 1209, 1209, 1336, 1336]}, "(0, 0, ζ)": {"ζ = 0": [0, 0, 0, 32, 67, 69, 71, 76, 93, 98, 101, 108, 114, 125, 129, 146, 150, 151, 152, 156, 170, 179, 181, 184, 186, 186, 188, 192, 192, 202, 202, 203, 214, 226, 228, 233, 239, 245, 249, 261, 262, 267, 267, 281, 284, 298, 346, 374, 587, 590, 591, 593, 597, 598, 601, 613, 756, 758, 761, 766, 953, 955, 956, 974, 1198, 1203, 1205, 1205, 1208, 1215, 1338, 1339], "ζ = 1/4*": [19, 39, 56, 57, 63, 69, 69, 103, 103, 109, 111, 123, 128, 128, 130, 144, 145, 155, 161, 169, 171, 173, 179, 179, 180, 189, 193, 197, 201, 202, 205, 205, 212, 223, 224, 239, 246, 250, 258, 262, 268, 270, 272, 272, 280, 284, 326, 358, 588, 588, 598, 598, 602, 603, 603, 611, 756, 759, 760, 764, 953, 954, 954, 968, 1201, 1205, 1205, 1209, 1211, 1211, 1332, 1342], "ζ = 1/2": [38, 38, 50, 50, 57, 57, 104, 104, 120, 120, 124, 124, 132, 132, 150, 150, 155, 155, 163, 163, 166, 166, 175, 175, 191, 191, 199, 199, 208, 208, 212, 212, 220, 220, 235, 235, 243, 243, 260, 260, 273, 273, 275, 275, 278, 278, 323, 323, 588, 588, 600, 600, 603, 603, 612, 612, 758, 758, 761, 761, 954, 954, 957, 957, 1204, 1204, 1204, 1204, 1213, 1213, 1339, 1339]}}, "density_of_states": {"bin_width_cm-1": 100, "percent_of_modes": [11, 29, 23, 3, 0, 7, 4, 6, 0, 6, 0, 2, 7, 2]}, "mean_frequency_cm-1": 419, "mean_frequency_by_element_cm-1": {"K": 136, "Y": 194, "B": 888, "O": 442}, "debye_temperature_of_the_mean_frequency_K": 804, "widest_gap_cm-1": 219, "branch_groups": [{"branches": 48, "range_cm-1": [0, 385], "kinetic_energy_percent": {"O": 46, "K": 37, "Y": 12}}, {"branches": 8, "range_cm-1": [587, 619], "kinetic_energy_percent": {"O": 89, "B": 11}}, {"branches": 4, "range_cm-1": [756, 769], "kinetic_energy_percent": {"B": 81, "O": 19}}, {"branches": 4, "range_cm-1": [952, 974], "kinetic_energy_percent": {"O": 99}}, {"branches": 6, "range_cm-1": [1193, 1228], "kinetic_energy_percent": {"B": 75, "O": 25}}, {"branches": 2, "range_cm-1": [1246, 1342], "kinetic_energy_percent": {"B": 69, "O": 31}}], "zero_point_energy_meV_per_atom": 78.0, "vibrational_free_energy_meV_per_atom": {"50 K": 78, "100 K": 75, "200 K": 63, "298 K": 44, "600 K": -50, "1000 K": -228}, "vibrational_entropy_J_per_K_mol_atoms": {"50 K": 2.2, "100 K": 7.0, "200 K": 15.8, "298 K": 22.4, "600 K": 36.5, "1000 K": 48.2}, "isochoric_heat_capacity_J_per_K_mol_atoms": {"50 K": 4.2, "100 K": 9.9, "200 K": 15.2, "298 K": 18.0, "600 K": 22.0, "1000 K": 23.7}, "isochoric_specific_heat_at_298_K_J_per_g_K": 0.666, "mean_on_site_force_constant_N_per_m": {"K": 52, "Y": 249, "B": 595, "O": 288}, "rms_displacement_along_one_axis_at_298_K_Å": {"K": 0.155, "Y": 0.086, "B": 0.09, "O": 0.122}, "rms_displacement_along_one_axis_at_0_K_Å": {"K": 0.064, "Y": 0.037, "B": 0.054, "O": 0.065}, "rms_displacement_by_axis_at_298_K_Å": {"K": {"a": 0.204, "b": 0.128, "c": 0.118}, "Y": {"a": 0.107, "b": 0.075, "c": 0.073}, "B": {"a": 0.103, "b": 0.086, "c": 0.079}, "O": {"a": 0.16, "b": 0.104, "c": 0.091}}}, "structure": {"cell": {"a": 6.8, "b": 9.366, "c": 5.533}, "sites": [["K", "2a", 0, 0, 0], ["K", "4g", 0.2286, 0.3322, 0], ["Y", "2d", 0, 0.5, 0.5], ["B", "4g", 0.2366, 0.666, 0], ["O", "4g", 0.3071, 0.8046, 0], ["O", "8h", 0.2002, 0.5968, 0.2164]], "relaxed_in": "r²SCAN", "starting_structure": "a calculated one from the Materials Project"}, "ground_state": {"method": "r²SCAN", "program": "dft", "energy_above_hull_meV_per_atom": 0, "magnetic_order": "none"}, "notes_on_the_results": {"notes": ["The optical frequencies at Γ are without the shift of the longitudinal modes, which takes none above the highest.", "The zone's boundary is listed only where a wave doubles the cell. The softest mode there has 40% of its kinetic energy on K, 33% on O and 24% on Y, and moves the atoms mostly along a."]}, "run_times": {"this_property": ["r²SCAN single point, 27 runs (24 atoms, 32 k-points): 14 to 22 s each on 4 vCPUs (AMD EPYC), summing to 7.9 min.", "r²SCAN single point, 74 runs (48 atoms, 16 k-points): 14 to 19 s each on 16 vCPUs (AMD EPYC), summing to 19 min.", "r²SCAN DFPT permittivity and Born charges with their ground state (24 atoms, 36 k-points, further k-points of its own for the field's response): 21 s on 16 vCPUs (AMD EPYC).", "phonopy, phonon spectrum and thermal properties from given force constants (24 atoms): 6 s on 4 vCPUs (AMD EPYC).", "phonopy, phonon density of states from given force constants (24 atoms): 3 s on 4 vCPUs (AMD EPYC).", "phonopy, phonon dispersion from given force constants (24 atoms): 2 s on 4 vCPUs (AMD EPYC).", "Together these used 5.8 vCPU-hours."]}}